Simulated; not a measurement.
{"material": "amorphous Dy₀.₈Si₀.₂O₁.₆ on InP", "family": "amorphous insulators on silicon, germanium and other cubic channels", "design": {"channel": "InP", "host": "Dy", "guest": "Si", "share": 0.2, "nitrogen": 0}, "what": "one periodic stack of amorphous Dy₀.₈Si₀.₂O₁.₆ and InP(001), with two interfaces", "formula": "Dy44In48O100P40Si11", "method": "A stack is periodic, with two abrupt interfaces on InP(001), and has no native oxide, interlayer, hydrogen or fixed charge. Both of the channel's faces end in In. The insulator has just enough extra anions to take the electrons of the faces' cut bonds. The insulator was melted and quenched between the faces by the learned potential PET-MAD, with every mass set to 25 u, under restraints that keep the channel whole, its back bonds free of anions, the anions apart and the film unpolarised. Then r²SCAN relaxed it for up to about eight steps at one k-point, with the channel's inner planes held, and lined up the two sides by the potentials at their atoms. The insulator's edges are medians over 6 cells of the glass alone, which PET-MAD quenched and r²SCAN relaxed. They are from PBE0 with 1/ε∞ of exact exchange, in one snapshot of PET-MAD's zero-point and 300 K vibrations. The channel's edges are HSE06's at r²SCAN's lattice, with the valence edge raised as spin–orbit coupling raises r²SCAN's. The code is our DFT code, but for the channel's lattice and spin–orbit shift and the glass's ε∞, which are VASP's.", "check_against_measurements": {"summary": "This method failed its check, against internal photoemission from one group on 12 channels and photoemission from seven groups on silicon. Between channels, a change in the insulator's conduction edge over the channel's valence edge was 0.68 eV off (root mean square), where 0.5 was allowed and predicting no change gives 0.70. A change of insulator was 0.69 eV off for electrons, against 0.64, and 0.87 for holes, against 0.92. Without silica, both were about twice as far off as predicting no change. Against internal photoemission, the conduction edges of insulators other than silica lay 0.5 eV too low on silicon, on average, and 0.5 eV too high on germanium. Barriers for holes were 0.7 eV too high on average, and Al₂O₃'s and HfO₂'s on silicon 0.9 to 2.3 eV too high. Nine of the alloy channels weren't compared, SiGe among them. The channel's gap, which the barrier for electrons subtracts, is unchecked, as are the density, the permittivity and the bonds.", "properties": {}}, "known_limit": "Where our DFT code holds a lanthanide's 4f shell in the core, it uses pslibrary's PAW files with an added f projector. That projector was set by agreement with VASP, so a repeat in VASP isn't wholly independent.", "caveats": ["The potential feels no long-range field, and it sets where the ions near the interface end up, and so the interface's dipole. Melting eight pairs again in r²SCAN moved their mean barriers by up to 0.7 eV, and the standard errors leave that out.", "A stack has a gap if r²SCAN gives it over 0.3 eV at its one k-point. The others are averaged in, and the mean is unsound if they are the majority.", "The learned potential treated Dy as Y. DFT has Dy with its 4f shell in the core, so the edges leave out any 4f levels.", "By our own rule, a cell is partly crystallised if its cations' strongest Bragg peak is over half a perfect crystal's. Glassy ones have 0.15 to 0.4 of it, and some lie between.", "The hybrid's gaps of these glasses can miss those of real films by about 2 eV either way. Silica's is 9.9 eV against a measured 8.9 (Afanas'ev and Stesmans, 2000)."], "this_stack": {"electron_barrier_ev": 2.996, "hole_barrier_ev": 1.796, "r2scan_gap_at_one_k_point_ev": 1.802}, "mean_of_all_stacks": {"electron_barrier_ev": 2.626, "hole_barrier_ev": 2.166, "percent_with_a_gap": 100.0}, "partly_crystallised": false, "strongest_bragg_peak_of_the_cations": 0.18, "mean_atom_of_the_channel_faces": {"bonds_to_insulator_anions": 2.188, "bonds_to_insulator_cations": 0.125, "bonds_along_the_face": 0.0, "share_with_under_four_bonds": 0.0}, "largest_force_left_ev_angstrom": 0.456, "quench_ps": 13.8, "structure_from_learned_potential": {"lattice_angstrom": [[11.81, 0.0, 0.0], [0.0, 11.81, 0.0], [0.0, 0.0, 33.504]], "sites_fractional": [["In", 0.0024, 0.9961, 0.4421], ["In", 0.29, 0.2579, 0.4486], ["In", 0.9931, 0.4777, 0.4403], ["In", 0.2602, 0.763, 0.4367], ["In", 0.4749, 0.9973, 0.4493], ["In", 0.7699, 0.2587, 0.4412], ["In", 0.4997, 0.4813, 0.4377], ["In", 0.7749, 0.7793, 0.4417], ["P", 0.1423, 0.3736, 0.3996], ["P", 0.3808, 0.1264, 0.3965], ["P", 0.1268, 0.8788, 0.3945], ["P", 0.3814, 0.6228, 0.3979], ["P", 0.6375, 0.3728, 0.3961], ["P", 0.8863, 0.1265, 0.3973], ["P", 0.6238, 0.8846, 0.4015], ["P", 0.882, 0.6285, 0.4006], ["In", 0.0101, 0.2562, 0.3538], ["In", 0.2532, 0.0055, 0.3519], ["In", 0.0021, 0.75, 0.3523], ["In", 0.2508, 0.5017, 0.3528], ["In", 0.5039, 0.2507, 0.3522], ["In", 0.7513, 0.0023, 0.3543], ["In", 0.5069, 0.7553, 0.3543], ["In", 0.7558, 0.5071, 0.3528], ["P", 0.125, 0.125, 0.3084], ["P", 0.375, 0.375, 0.3084], ["P", 0.125, 0.625, 0.3084], ["P", 0.375, 0.875, 0.3084], ["P", 0.625, 0.125, 0.3084], ["P", 0.875, 0.375, 0.3084], ["P", 0.625, 0.625, 0.3084], ["P", 0.875, 0.875, 0.3084], ["In", 0.0, 0.0, 0.2644], ["In", 0.25, 0.25, 0.2644], ["In", 0.0, 0.5, 0.2644], ["In", 0.25, 0.75, 0.2644], ["In", 0.5, 0.0, 0.2644], ["In", 0.75, 0.25, 0.2644], ["In", 0.5, 0.5, 0.2644], ["In", 0.75, 0.75, 0.2644], ["P", 0.125, 0.375, 0.2203], ["P", 0.375, 0.125, 0.2203], ["P", 0.125, 0.875, 0.2203], ["P", 0.375, 0.625, 0.2203], ["P", 0.625, 0.375, 0.2203], ["P", 0.875, 0.125, 0.2203], ["P", 0.625, 0.875, 0.2203], ["P", 0.875, 0.625, 0.2203], ["In", 0.0, 0.25, 0.1762], ["In", 0.25, 0.0, 0.1762], ["In", 0.0, 0.75, 0.1762], ["In", 0.25, 0.5, 0.1762], ["In", 0.5, 0.25, 0.1762], ["In", 0.75, 0.0, 0.1762], ["In", 0.5, 0.75, 0.1762], ["In", 0.75, 0.5, 0.1762], ["P", 0.125, 0.125, 0.1322], ["P", 0.375, 0.375, 0.1322], ["P", 0.125, 0.625, 0.1322], ["P", 0.375, 0.875, 0.1322], ["P", 0.625, 0.125, 0.1322], ["P", 0.875, 0.375, 0.1322], ["P", 0.625, 0.625, 0.1322], ["P", 0.875, 0.875, 0.1322], ["In", 0.9982, 0.0054, 0.0872], ["In", 0.2485, 0.2525, 0.0873], ["In", 0.0025, 0.4958, 0.0879], ["In", 0.248, 0.7556, 0.0888], ["In", 0.5003, 0.0014, 0.0888], ["In", 0.7453, 0.255, 0.0861], ["In", 0.4952, 0.5056, 0.0859], ["In", 0.7436, 0.7542, 0.0891], ["P", 0.1284, 0.3757, 0.0404], ["P", 0.3769, 0.1254, 0.0454], ["P", 0.1256, 0.8816, 0.0432], ["P", 0.3771, 0.6451, 0.0422], ["P", 0.6169, 0.3771, 0.0393], ["P", 0.8795, 0.1364, 0.0403], ["P", 0.6211, 0.8789, 0.0421], ["P", 0.8713, 0.6271, 0.0503], ["In", 0.9902, 0.2686, 0.992], ["In", 0.2602, 0.9969, 0.0004], ["In", 0.9937, 0.7488, 0.0054], ["In", 0.2198, 0.5448, 0.0038], ["In", 0.4853, 0.2509, 0.9962], ["In", 0.7709, 0.9866, 0.0033], ["In", 0.4833, 0.7869, 0.9925], ["In", 0.7577, 0.5032, 0.003], ["O", 0.3246, 0.5603, 0.9521], ["Dy", 0.811, 0.8231, 0.9219], ["Si", 0.4659, 0.5894, 0.7391], ["O", 0.6796, 0.1689, 0.7105], ["O", 0.7299, 0.4267, 0.7375], ["O", 0.4109, 0.3686, 0.4749], ["Dy", 0.8092, 0.8109, 0.8201], ["Dy", 0.9619, 0.3661, 0.6362], ["O", 0.5824, 0.0406, 0.6296], ["O", 0.4129, 0.305, 0.8187], ["O", 0.4526, 0.8997, 0.5919], ["O", 0.0966, 0.3473, 0.7642], ["O", 0.0788, 0.9696, 0.7897], ["Si", 0.3037, 0.2359, 0.8339], ["O", 0.0462, 0.226, 0.9348], ["Dy", 0.5079, 0.1006, 0.6971], ["Dy", 0.7083, 0.5216, 0.7907], ["Si", 0.6966, 0.0384, 0.6003], ["Dy", 0.0553, 0.1516, 0.7854], ["O", 0.5401, 0.0592, 0.7913], ["O", 0.0323, 0.5284, 0.6182], ["O", 0.0462, 0.5492, 0.8754], ["O", 0.8946, 0.3847, 0.572], ["O", 0.4897, 0.4985, 0.7034], ["Dy", 0.4226, 0.4685, 0.532], ["Dy", 0.4417, 0.487, 0.8374], ["O", 0.1906, 0.3024, 0.8482], ["Si", 0.0441, 0.6887, 0.8746], ["Dy", 0.5341, 0.1773, 0.5234], ["O", 0.5036, 0.2542, 0.6589], ["O", 0.8862, 0.869, 0.9806], ["O", 0.1212, 0.7006, 0.7428], ["O", 0.1337, 0.7076, 0.478], ["O", 0.115, 0.1929, 0.5649], ["Dy", 0.3796, 0.2874, 0.6154], ["O", 0.8784, 0.7146, 0.5998], ["O", 0.8934, 0.4081, 0.9806], ["Dy", 0.7151, 0.0746, 0.7664], ["O", 0.1289, 0.7427, 0.6409], ["Si", 0.4013, 0.45, 0.938], ["O", 0.7844, 0.3074, 0.647], ["Dy", 0.226, 0.0959, 0.5255], ["Dy", 0.2294, 0.262, 0.9193], ["O", 0.2695, 0.1428, 0.7989], ["O", 0.3557, 0.3431, 0.9664], ["Si", 0.152, 0.602, 0.5095], ["O", 0.8944, 0.3552, 0.4684], ["O", 0.8116, 0.0356, 0.6269], ["Dy", 0.0012, 0.873, 0.7399], ["O", 0.2948, 0.7826, 0.7868], ["O", 0.739, 0.7, 0.495], ["O", 0.1104, 0.9904, 0.4902], ["Dy", 0.3482, 0.0085, 0.9075], ["O", 0.3785, 0.8549, 0.4683], ["O", 0.1782, 0.1424, 0.7307], ["Dy", 0.0871, 0.8441, 0.5279], ["Dy", 0.5131, 0.6243, 0.654], ["O", 0.5321, 0.3346, 0.5586], ["O", 0.328, 0.5977, 0.7421], ["Dy", 0.0043, 0.291, 0.5197], ["Si", 0.4532, 0.0243, 0.6106], ["O", 0.3522, 0.4142, 0.8945], ["Dy", 0.7227, 0.7837, 0.7177], ["O", 0.3629, 0.6897, 0.6233], ["O", 0.5617, 0.6986, 0.5448], ["Dy", 0.5487, 0.8171, 0.8685], ["Dy", 0.6551, 0.5593, 0.9031], ["O", 0.2565, 0.8892, 0.5503], ["O", 0.6847, 0.1439, 0.5694], ["O", 0.1611, 0.0104, 0.8783], ["O", 0.5382, 0.1369, 0.9542], ["O", 0.6148, 0.4801, 0.6312], ["O", 0.3652, 0.0236, 0.6483], ["O", 0.1584, 0.2364, 0.4875], ["O", 0.0535, 0.5039, 0.502], ["O", 0.9597, 0.1949, 0.8429], ["Dy", 0.8547, 0.1287, 0.6821], ["O", 0.2597, 0.11, 0.9535], ["Dy", 0.0825, 0.4461, 0.821], ["O", 0.2042, 0.512, 0.6766], ["O", 0.9571, 0.7154, 0.9114], ["O", 0.6219, 0.4528, 0.8467], ["O", 0.3608, 0.8625, 0.8694], ["O", 0.1706, 0.7367, 0.884], ["Dy", 0.3372, 0.7142, 0.912], ["O", 0.9672, 0.912, 0.5681], ["O", 0.5346, 0.4679, 0.9423], ["O", 0.5464, 0.0131, 0.89], ["Dy", 0.1537, 0.1018, 0.6663], ["O", 0.9689, 0.4471, 0.695], ["O", 0.999, 0.1881, 0.6462], ["O", 0.9128, 0.7601, 0.6931], ["O", 0.8664, 0.9093, 0.471], ["O", 0.1112, 0.6566, 0.5526], ["O", 0.4653, 0.6404, 0.872], ["O", 0.3645, 0.0128, 0.7378], ["Si", 0.2341, 0.6675, 0.7696], ["O", 0.3513, 0.1702, 0.8738], ["Dy", 0.7668, 0.0222, 0.5134], ["O", 0.7721, 0.615, 0.9545], ["O", 0.7287, 0.5585, 0.5546], ["Si", 0.6274, 0.0885, 0.9212], ["Dy", 0.9014, 0.3621, 0.7461], ["Dy", 0.9802, 0.086, 0.5861], ["Dy", 0.0467, 0.6136, 0.6868], ["Dy", 0.9362, 0.5711, 0.566], ["O", 0.9959, 0.9874, 0.6893], ["O", 0.1259, 0.9777, 0.6202], ["Dy", 0.4825, 0.8862, 0.7671], ["O", 0.207, 0.573, 0.8043], ["O", 0.6802, 0.1675, 0.4824], ["O", 0.7695, 0.6845, 0.7725], ["O", 0.7176, 0.7289, 0.8747], ["O", 0.2817, 0.5671, 0.5098], ["Dy", 0.7066, 0.7477, 0.5929], ["O", 0.53, 0.7566, 0.9355], ["Dy", 0.8045, 0.3082, 0.8546], ["O", 0.574, 0.534, 0.4934], ["O", 0.3432, 0.8756, 0.9632], ["O", 0.887, 0.4307, 0.8072], ["O", 0.5209, 0.7101, 0.7245], ["Dy", 0.4457, 0.8462, 0.5296], ["Dy", 0.7009, 0.3729, 0.5878], ["O", 0.3801, 0.1271, 0.4897], ["O", 0.7198, 0.0041, 0.9432], ["Dy", 0.6349, 0.3628, 0.6857], ["O", 0.6166, 0.8458, 0.8105], ["O", 0.2375, 0.2684, 0.6576], ["O", 0.0067, 0.7527, 0.8335], ["O", 0.83, 0.9141, 0.7626], ["O", 0.6566, 0.7386, 0.6534], ["O", 0.61, 0.9407, 0.7233], ["Dy", 0.5517, 0.174, 0.8389], ["O", 0.7032, 0.9261, 0.5722], ["O", 0.56, 0.9791, 0.5061], ["Dy", 0.1807, 0.8706, 0.8343], ["O", 0.3305, 0.4458, 0.588], ["Dy", 0.2352, 0.3649, 0.7128], ["O", 0.4142, 0.1218, 0.5786], ["Dy", 0.2708, 0.8554, 0.6168], ["Dy", 0.9927, 0.0723, 0.8884], ["Si", 0.6532, 0.6198, 0.519], ["O", 0.0806, 0.6184, 0.9769], ["Dy", 0.2182, 0.5725, 0.6152], ["O", 0.872, 0.934, 0.8749], ["Dy", 0.9789, 0.8485, 0.6346], ["O", 0.8099, 0.451, 0.8957], ["Si", 0.3044, 0.1298, 0.7505], ["O", 0.5182, 0.5501, 0.7811], ["O", 0.3795, 0.2324, 0.7329], ["Dy", 0.9345, 0.5313, 0.9318], ["O", 0.6828, 0.186, 0.8929], ["O", 0.9038, 0.137, 0.5284], ["O", 0.7061, 0.217, 0.8095], ["O", 0.9053, 0.1745, 0.7453]]}, "structure_after_r2scan": {"lattice_angstrom": [[11.81, 0.0, 0.0], [0.0, 11.81, 0.0], [0.0, 0.0, 33.504]], "sites_fractional": [["In", 0.996, 0.9938, 0.4389], ["In", 0.2869, 0.2531, 0.4521], ["In", 0.991, 0.4703, 0.4425], ["In", 0.2605, 0.7629, 0.4394], ["In", 0.4716, 0.9949, 0.4526], ["In", 0.7628, 0.2483, 0.4445], ["In", 0.4918, 0.4749, 0.4374], ["In", 0.7711, 0.7735, 0.4397], ["P", 0.1404, 0.3701, 0.4009], ["P", 0.3779, 0.1233, 0.3988], ["P", 0.1279, 0.8749, 0.3947], ["P", 0.3785, 0.6223, 0.3987], ["P", 0.6337, 0.366, 0.3973], ["P", 0.8802, 0.1264, 0.3967], ["P", 0.6205, 0.8844, 0.4018], ["P", 0.8808, 0.6217, 0.4014], ["In", 0.0087, 0.2556, 0.3542], ["In", 0.2526, 0.0042, 0.3525], ["In", 0.0009, 0.7468, 0.353], ["In", 0.2483, 0.5002, 0.3537], ["In", 0.5003, 0.2465, 0.3531], ["In", 0.7478, 0.9997, 0.3541], ["In", 0.5052, 0.7536, 0.3548], ["In", 0.7518, 0.5021, 0.3538], ["P", 0.125, 0.125, 0.3084], ["P", 0.375, 0.375, 0.3084], ["P", 0.125, 0.625, 0.3084], ["P", 0.375, 0.875, 0.3084], ["P", 0.625, 0.125, 0.3084], ["P", 0.875, 0.375, 0.3084], ["P", 0.625, 0.625, 0.3084], ["P", 0.875, 0.875, 0.3084], ["In", 0.0, 0.0, 0.2644], ["In", 0.25, 0.25, 0.2644], ["In", 0.0, 0.5, 0.2644], ["In", 0.25, 0.75, 0.2644], ["In", 0.5, 0.0, 0.2644], ["In", 0.75, 0.25, 0.2644], ["In", 0.5, 0.5, 0.2644], ["In", 0.75, 0.75, 0.2644], ["P", 0.125, 0.375, 0.2203], ["P", 0.375, 0.125, 0.2203], ["P", 0.125, 0.875, 0.2203], ["P", 0.375, 0.625, 0.2203], ["P", 0.625, 0.375, 0.2203], ["P", 0.875, 0.125, 0.2203], ["P", 0.625, 0.875, 0.2203], ["P", 0.875, 0.625, 0.2203], ["In", 0.0, 0.25, 0.1762], ["In", 0.25, 0.0, 0.1762], ["In", 0.0, 0.75, 0.1762], ["In", 0.25, 0.5, 0.1762], ["In", 0.5, 0.25, 0.1762], ["In", 0.75, 0.0, 0.1762], ["In", 0.5, 0.75, 0.1762], ["In", 0.75, 0.5, 0.1762], ["P", 0.125, 0.125, 0.1322], ["P", 0.375, 0.375, 0.1322], ["P", 0.125, 0.625, 0.1322], ["P", 0.375, 0.875, 0.1322], ["P", 0.625, 0.125, 0.1322], ["P", 0.875, 0.375, 0.1322], ["P", 0.625, 0.625, 0.1322], ["P", 0.875, 0.875, 0.1322], ["In", 0.0009, 0.0014, 0.087], ["In", 0.2521, 0.248, 0.0861], ["In", 0.0025, 0.4953, 0.0878], ["In", 0.2505, 0.7533, 0.0877], ["In", 0.4997, 0.0027, 0.0875], ["In", 0.7457, 0.2515, 0.0862], ["In", 0.4951, 0.5045, 0.086], ["In", 0.7452, 0.7529, 0.0885], ["P", 0.1242, 0.3708, 0.0405], ["P", 0.3821, 0.127, 0.0415], ["P", 0.1256, 0.8764, 0.0414], ["P", 0.3793, 0.6409, 0.0402], ["P", 0.6142, 0.3724, 0.0398], ["P", 0.8763, 0.1273, 0.0406], ["P", 0.621, 0.8756, 0.0414], ["P", 0.8765, 0.6294, 0.0484], ["In", 0.9846, 0.2591, 0.9933], ["In", 0.2682, 0.9861, 0.9996], ["In", 0.9963, 0.7463, 0.9999], ["In", 0.2163, 0.5378, 0.0045], ["In", 0.4864, 0.2609, 0.9895], ["In", 0.7704, 0.9792, 0.0008], ["In", 0.4926, 0.778, 0.9891], ["In", 0.7584, 0.4978, 0.0064], ["O", 0.3202, 0.5463, 0.9523], ["Dy", 0.7755, 0.7926, 0.9243], ["Si", 0.4605, 0.5879, 0.7421], ["O", 0.6614, 0.1653, 0.7107], ["O", 0.7194, 0.4153, 0.7389], ["O", 0.396, 0.3756, 0.4766], ["Dy", 0.7859, 0.7934, 0.8221], ["Dy", 0.9547, 0.3446, 0.636], ["O", 0.5534, 0.0246, 0.6312], ["O", 0.3791, 0.3028, 0.8159], ["O", 0.4096, 0.9036, 0.5905], ["O", 0.0716, 0.3177, 0.7672], ["O", 0.0575, 0.9442, 0.7902], ["Si", 0.2784, 0.2229, 0.8319], ["O", 0.0288, 0.2077, 0.9355], ["Dy", 0.488, 0.0994, 0.6978], ["Dy", 0.6952, 0.5004, 0.7947], ["Si", 0.6695, 0.9927, 0.6035], ["Dy", 0.0338, 0.1254, 0.7888], ["O", 0.5216, 0.0638, 0.7935], ["O", 0.0272, 0.5088, 0.6186], ["O", 0.0242, 0.5291, 0.874], ["O", 0.8912, 0.3726, 0.5716], ["O", 0.4991, 0.5053, 0.7052], ["Dy", 0.4248, 0.4653, 0.5346], ["Dy", 0.4127, 0.4818, 0.8379], ["O", 0.1628, 0.2816, 0.8481], ["Si", 0.0172, 0.6683, 0.8739], ["Dy", 0.5375, 0.1635, 0.5275], ["O", 0.4818, 0.2582, 0.6608], ["O", 0.8817, 0.8608, 0.9747], ["O", 0.1084, 0.6792, 0.7413], ["O", 0.1318, 0.7013, 0.4783], ["O", 0.0965, 0.1701, 0.5671], ["Dy", 0.339, 0.2686, 0.6223], ["O", 0.8624, 0.6881, 0.6038], ["O", 0.8886, 0.3991, 0.9816], ["Dy", 0.694, 0.0654, 0.7684], ["O", 0.1027, 0.7279, 0.6402], ["Si", 0.378, 0.4288, 0.9364], ["O", 0.7676, 0.3353, 0.6456], ["Dy", 0.2169, 0.0816, 0.5261], ["Dy", 0.208, 0.2395, 0.9187], ["O", 0.2437, 0.1311, 0.7966], ["O", 0.3269, 0.3244, 0.9645], ["Si", 0.1462, 0.6024, 0.5124], ["O", 0.8905, 0.3477, 0.4695], ["O", 0.7827, 0.9905, 0.6317], ["Dy", 0.9803, 0.8471, 0.7414], ["O", 0.2749, 0.7683, 0.7871], ["O", 0.7063, 0.7154, 0.4932], ["O", 0.1005, 0.99, 0.4874], ["Dy", 0.3357, 0.9924, 0.9036], ["O", 0.3782, 0.8495, 0.4731], ["O", 0.1461, 0.1072, 0.73], ["Dy", 0.0525, 0.8425, 0.5213], ["Dy", 0.4882, 0.6309, 0.6568], ["O", 0.55, 0.3325, 0.5539], ["O", 0.3224, 0.5915, 0.7411], ["Dy", 0.9951, 0.2768, 0.5205], ["Si", 0.4238, 0.0243, 0.6112], ["O", 0.3263, 0.4, 0.8928], ["Dy", 0.7005, 0.7729, 0.7218], ["O", 0.3413, 0.6868, 0.6212], ["O", 0.5441, 0.666, 0.5456], ["Dy", 0.5307, 0.7946, 0.8713], ["Dy", 0.6335, 0.5317, 0.9037], ["O", 0.2149, 0.8897, 0.5485], ["O", 0.6799, 0.0925, 0.5701], ["O", 0.1376, 0.9869, 0.8777], ["O", 0.5301, 0.1321, 0.9518], ["O", 0.6053, 0.5206, 0.623], ["O", 0.3333, 0.0426, 0.6475], ["O", 0.1551, 0.2306, 0.4909], ["O", 0.0506, 0.5015, 0.5039], ["O", 0.9349, 0.154, 0.8458], ["Dy", 0.8332, 0.0884, 0.686], ["O", 0.2475, 0.0863, 0.9502], ["Dy", 0.0681, 0.4289, 0.8204], ["O", 0.2015, 0.5057, 0.6751], ["O", 0.931, 0.6921, 0.9107], ["O", 0.5857, 0.4265, 0.848], ["O", 0.341, 0.8372, 0.8698], ["O", 0.1435, 0.7171, 0.8833], ["Dy", 0.2985, 0.7021, 0.9153], ["O", 0.9221, 0.9047, 0.5612], ["O", 0.5138, 0.4233, 0.943], ["O", 0.5284, 0.9875, 0.8933], ["Dy", 0.1197, 0.0823, 0.6655], ["O", 0.9874, 0.4138, 0.6974], ["O", 0.9567, 0.1604, 0.6465], ["O", 0.8959, 0.7376, 0.694], ["O", 0.8753, 0.8912, 0.4709], ["O", 0.0929, 0.6619, 0.5531], ["O", 0.4434, 0.6224, 0.8809], ["O", 0.3515, 0.0081, 0.7378], ["Si", 0.2224, 0.6518, 0.7682], ["O", 0.3325, 0.1555, 0.8703], ["Dy", 0.7621, 0.9937, 0.5153], ["O", 0.7551, 0.5912, 0.953], ["O", 0.7344, 0.5542, 0.5483], ["Si", 0.6133, 0.0718, 0.9195], ["Dy", 0.8849, 0.3376, 0.7469], ["Dy", 0.9507, 0.0717, 0.5845], ["Dy", 0.0347, 0.5998, 0.6839], ["Dy", 0.9345, 0.5588, 0.5661], ["O", 0.9725, 0.9632, 0.691], ["O", 0.086, 0.9583, 0.6193], ["Dy", 0.4662, 0.8849, 0.77], ["O", 0.1973, 0.5523, 0.8017], ["O", 0.6745, 0.1457, 0.4827], ["O", 0.7474, 0.6648, 0.7742], ["O", 0.6976, 0.6913, 0.8701], ["O", 0.2747, 0.5683, 0.5201], ["Dy", 0.6862, 0.6971, 0.5994], ["O", 0.5801, 0.7599, 0.9369], ["Dy", 0.7962, 0.2777, 0.8551], ["O", 0.5764, 0.5215, 0.4901], ["O", 0.3448, 0.8544, 0.9594], ["O", 0.8751, 0.4057, 0.808], ["O", 0.5063, 0.7149, 0.7306], ["Dy", 0.4571, 0.8324, 0.5323], ["Dy", 0.6961, 0.3925, 0.5866], ["O", 0.3802, 0.1203, 0.4929], ["O", 0.7141, 0.9987, 0.9417], ["Dy", 0.624, 0.36, 0.6868], ["O", 0.599, 0.8428, 0.8135], ["O", 0.1765, 0.2609, 0.6558], ["O", 0.9841, 0.7303, 0.8321], ["O", 0.8084, 0.8973, 0.7615], ["O", 0.635, 0.7371, 0.6591], ["O", 0.5925, 0.941, 0.7264], ["Dy", 0.5337, 0.1926, 0.8369], ["O", 0.6597, 0.8761, 0.5782], ["O", 0.5611, 0.965, 0.5079], ["Dy", 0.1582, 0.8481, 0.8342], ["O", 0.3266, 0.4239, 0.5901], ["Dy", 0.1808, 0.3551, 0.7115], ["O", 0.4015, 0.1273, 0.5796], ["Dy", 0.2329, 0.8422, 0.6103], ["Dy", 0.9672, 0.0357, 0.8927], ["Si", 0.6451, 0.6134, 0.5161], ["O", 0.0922, 0.622, 0.9725], ["Dy", 0.2114, 0.5571, 0.6133], ["O", 0.8445, 0.9028, 0.8757], ["Dy", 0.946, 0.8315, 0.6359], ["O", 0.7879, 0.4268, 0.8939], ["Si", 0.274, 0.117, 0.7478], ["O", 0.5074, 0.5445, 0.7843], ["O", 0.3338, 0.2254, 0.7275], ["Dy", 0.9119, 0.5082, 0.9294], ["O", 0.6642, 0.1646, 0.8876], ["O", 0.8899, 0.1272, 0.5254], ["O", 0.6908, 0.2212, 0.8065], ["O", 0.8836, 0.1506, 0.7476]]}, "definitions": "The barrier for holes is the channel's valence edge less the insulator's, and that for electrons is the insulator's conduction edge less the channel's. By our own rule, the glass's valence edge passes over one filled level for every 20 anions, which in oxides usually puts it 0.2 to 0.7 eV under the highest, and with nitrogen can put it further. Its conduction edge passes over up to as many empty levels that are spread over fewer than ten atoms.", "run_times": ["r²SCAN and HSE06 on the channel's crystal in our DFT code (8 atoms): 28 s on 16 vCPUs (AMD EPYC).", "melt, quench and vibrations of the glass with PET-MAD, 6 runs (104 atoms): 2,718 to 3,386 s each on 4 vCPUs (AMD EPYC).", "r²SCAN relaxation of the glass in our DFT code, 6 runs (104 atoms): 102 to 587 s each on 16 vCPUs (AMD EPYC, Intel Xeon).", "levels of the glass in our DFT code, once with HSE06 and twice with dielectric-dependent PBE0, 6 runs (104 atoms): 257 to 673 s each on 16 vCPUs (AMD EPYC, Intel Xeon).", "melt and quench of the insulator on the channel with PET-MAD, 10 runs (243 atoms): 909 to 1,371 s each on 16 vCPUs (AMD EPYC, Intel Xeon).", "r²SCAN relaxation of the stack in our DFT code, 10 runs (243 atoms): 251 to 944 s each on 16 vCPUs (AMD EPYC, Intel Xeon)."]}